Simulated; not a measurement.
{"series": "Capture at the levels of Cl_C–H_i in 4H-SiC", "what_changes": "the charge", "about": "These values are gathered from the members' own records, and the series may have further members that aren't given here. A pair of members is compared in the methods that have both. The methods disagree on it if two put it in opposite orders, each by more than any stated margin, and it's otherwise too close to tell if one is within that margin. Signs are counted likewise. A percentage is null where the mean size is within the margin. Agreement between methods doesn't show that they're right.", "quantities": [{"quantity": "the level above the valence band, in eV", "methods_and_checks": ["DFT, in supercells of 120 to 224 sites, with the screened hybrid HSE06, r²SCAN with 1/ε∞ of exact exchange (DD-r²SCAN), the middle-range hybrid HISS and plain r²SCAN. Each has its own band edges and its own curves, along the line between the two charges' minima. A small v is a vacancy. HSE06's levels passed their lab check, missing 55 measured ones, mostly in Si, Ge and GaN, by 0.13 eV on average (10% of the gap), while HISS's and r²SCAN's failed it. HSE06's differences within a host missed by 0.14 eV, nearly their own mean size, its only three in oxides were about 0.4 eV too shallow, and no gate oxide or silicon nitride was checked."], "members": [{"member": "(+2/+1)", "note": "It lies on the quasi-cubic site of C. Its own record has further notes.", "HSE06": 2.27, "DD-r²SCAN": 2.36, "HISS": 2.64, "r²SCAN": 1.8}, {"member": "(0/-1)", "note": "It lies on the hexagonal site of C. Its own record has further notes.", "HSE06": 3.02, "DD-r²SCAN": 3.09, "HISS": 3.38, "r²SCAN": 2.53}], "agreement": {"margin": 0.03, "all methods": {"on_each_member's_sign": {"agree": 2, "disagree": 0}, "on_each_pair's_order": {"agree": 1, "disagree": 0}}, "DD-r²SCAN against HSE06": {"on_each_member's_sign": {"agree": 2, "disagree": 0}, "on_each_pair's_order": {"agree": 1, "disagree": 0}, "mean_difference": 0.08, "mean_absolute_difference_as_percent_of_the_mean_size": 3.0, "mean_absolute_difference_in_changes_between_members_as_percent_of_their_mean_size": 2.7}, "HISS against HSE06": {"on_each_member's_sign": {"agree": 2, "disagree": 0}, "on_each_pair's_order": {"agree": 1, "disagree": 0}, "mean_difference": 0.365, "mean_absolute_difference_as_percent_of_the_mean_size": 13.8, "mean_absolute_difference_in_changes_between_members_as_percent_of_their_mean_size": 1.3}, "r²SCAN against HSE06": {"on_each_member's_sign": {"agree": 2, "disagree": 0}, "on_each_pair's_order": {"agree": 1, "disagree": 0}, "mean_difference": -0.48, "mean_absolute_difference_as_percent_of_the_mean_size": 18.1, "mean_absolute_difference_in_changes_between_members_as_percent_of_their_mean_size": 2.7}}}, {"quantity": "the mean of the two charges' relaxation energies, in eV", "methods_and_checks": ["DFT, in supercells of 120 to 224 sites, with the screened hybrid HSE06, r²SCAN with 1/ε∞ of exact exchange (DD-r²SCAN), the middle-range hybrid HISS and plain r²SCAN. Each has its own band edges and its own curves, along the line between the two charges' minima. A small v is a vacancy. These missed their lab check: 20 in HSE06, mostly in GaN, were too large by 0.17 eV on average (53% of their mean), as an offset and not a factor, though changes within a host were good to 28%."], "members": [{"member": "(+2/+1)", "note": "It lies on the quasi-cubic site of C. Its own record has further notes.", "HSE06": 0.52, "DD-r²SCAN": 0.62, "HISS": 0.65, "r²SCAN": 0.52}, {"member": "(0/-1)", "note": "It lies on the hexagonal site of C. Its own record has further notes.", "HSE06": 0.54, "DD-r²SCAN": 0.64, "HISS": 0.68, "r²SCAN": 0.51}], "agreement": {"margin": 0.03, "all methods": {"on_each_member's_sign": {"agree": 2, "disagree": 0}, "on_each_pair's_order": {"agree": 0, "disagree": 0, "too_close_to_tell": 1}}, "DD-r²SCAN against HSE06": {"on_each_member's_sign": {"agree": 2, "disagree": 0}, "on_each_pair's_order": {"agree": 0, "disagree": 0, "too_close_to_tell": 1}, "mean_difference": 0.1, "mean_absolute_difference_as_percent_of_the_mean_size": 18.9, "mean_absolute_difference_in_changes_between_members_as_percent_of_their_mean_size": null}, "HISS against HSE06": {"on_each_member's_sign": {"agree": 2, "disagree": 0}, "on_each_pair's_order": {"agree": 0, "disagree": 0, "too_close_to_tell": 1}, "mean_difference": 0.135, "mean_absolute_difference_as_percent_of_the_mean_size": 25.5, "mean_absolute_difference_in_changes_between_members_as_percent_of_their_mean_size": null}, "r²SCAN against HSE06": {"on_each_member's_sign": {"agree": 2, "disagree": 0}, "on_each_pair's_order": {"agree": 0, "disagree": 0, "too_close_to_tell": 1}, "mean_difference": -0.015, "mean_absolute_difference_as_percent_of_the_mean_size": 2.8, "mean_absolute_difference_in_changes_between_members_as_percent_of_their_mean_size": null}}}]}